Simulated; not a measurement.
{"formula": "Ca8CuAu2", "space_group": "Cm", "property": "Bader charges", "method": {"name": "r²SCAN, with Bader's analysis of the density", "program": "our DFT code", "known_error": "In our tests on over 100 crystals, our DFT code's and VASP's mean charges of an element differed by 0.01 e in the median, and by about 0.3 e at most, in perchlorates, where our DFT code's match a calculation with all the electrons."}, "notes": ["Sites are numbered by element in the order of the structure's list, and are given only where an element's atoms differ by 0.05 e or more.", "A Bader charge is not an oxidation state: in a salt it's usually smaller, and in an alloy it also counts how the atoms share the space.", "Our own script averages the atoms' charges, and gives any maximum of the density on a bond between two like atoms of a non-metal or metalloid to those atoms.", "Electrons between the atoms, as in an electride, count as an atom's unless the density has a maximum there.", "The values leave out spin–orbit coupling."], "values": {"mean_charges_e": {"Ca": 1.07, "Cu": -2.57, "Au": -2.98}, "charges_of_unlike_sites_e": {"Ca1": 1.21, "Ca2": 1.2, "Ca3": 1.16, "Ca4": 0.88, "Ca5": 1.02}, "mean_basin_volumes_Å3": {"Ca": 22.3, "Cu": 56.1, "Au": 60.9}}, "structure": {"cell": {"a": 9.034, "b": 13.147, "c": 6.294, "beta": 107.42}, "sites": [["Ca", "2a", 0, 0, 0], ["Ca", "2a", 0.2778, 0, 0.6196], ["Ca", "4b", 0.1347, 0.2834, 0.8021], ["Ca", "4b", 0.3415, 0.369, 0.396], ["Ca", "4b", 0.4334, 0.1324, 0.1962], ["Cu", "2a", 0.6402, 0, 0.9998], ["Au", "4b", 0.142, 0.1854, 0.3159]], "relaxed_in": "r²SCAN", "starting_structure": "a calculated one from the Alexandria database"}, "ground_state": {"method": "r²SCAN", "program": "our DFT code", "energy_above_hull_meV_per_atom": 89, "magnetic_order": "none"}, "run_times": {"this_property": ["Our DFT code, r²SCAN single point with Bader charges (11 atoms, 270 k-points): 50 s on 16 vCPUs (Intel Xeon)."]}}